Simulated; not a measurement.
{"formula": "BiIn2Se4", "space_group": "Imma", "property": "optical response and colour of a metal", "method": {"name": "r²SCAN+rVV10", "program": "dft", "known_error": "In our tests on 21 metals, its reflectance near 633 nm missed the measured one by 4 percentage points in the median, but by 19 to 28 in copper, TiN and AuAl₂, and in an earlier test by 38 in VN."}, "notes": ["The spectrum is that of independent particles, without local fields or spin–orbit coupling. The free electrons' damping isn't calculated, but taken as 0.1 eV. The transitions between bands are smeared by 0.1 eV, and their lifetimes, which would smooth peaks and dips, are left out.", "A reflectance is a flat surface's at normal incidence, and the colour is that of its mirror reflection in daylight. They and ε are means over polarisations. The film is free-standing and has that mean ε, and the sunlight is AM1.5G. The sphere is far smaller than the wavelength, and a value for a range is a mean over photon energy.", "The lowest plasmon is taken as the first energy at which ε₁ rises through zero with an ε₂ under 2, or under 5 if that zero is sharp. The strongest peak of energy loss can lie far higher."], "caution": "The crystal's structure or ground state is in some doubt; see the notes after the results.", "values": {"unscreened_plasma_energy_of_free_electrons_eV": 3.11, "least_unscreened_plasma_energy_over_polarisations_eV": 2.71, "polarisation_of_plasmon_and_onset": "along b", "lowest_plasmon_eV": 1.08, "interband_onset_eV": null, "width_of_clear_window_above_plasmon_eV": 0.0, "reflectance_percent": {"450 nm": 37, "550 nm": 33, "633 nm": 30, "650 nm": 29}, "permittivity_at_633_nm": {"ε1": 11, "ε2": 3.5}, "interband_ε2": {"0.5 eV": 6.7, "0.75 eV": 3.0, "1 eV": 1.3, "1.25 eV": 1.2, "1.5 eV": 2.0, "2 eV": 3.5, "3 eV": 11, "5 eV": 8.9}, "colour_CIELAB": {"L*": 64, "a*": -1, "b*": -6, "C*": 6}, "sunlight_absorbed_by_an_opaque_piece_percent": 67, "daylight_through_a_10_nm_film_percent": 50, "width_of_hyperbolic_range_eV": 0.0, "absorption_of_a_small_sphere_in_water_um2_per_um3": {"400 to 700 nm": 6.4, "700 to 1350 nm": 6.3}, "mean_interband_ε2_from_800_to_2500_nm": 2.2}, "structure": {"cell": {"a": 8.259, "b": 8.392, "c": 11.779}, "sites": [["Bi", "4a", 0, 0, 0], ["In", "4c", 0.25, 0.25, 0.25], ["In", "4e", 0, 0.25, 0.6334], ["Se", "8h", 0, 0.0226, 0.2491], ["Se", "8i", 0.2488, 0.25, 0.0105]], "relaxed_in": "r²SCAN+rVV10", "starting_structure": "a calculated one from the Alexandria database"}, "ground_state": {"method": "r²SCAN+rVV10", "program": "dft", "energy_above_hull_meV_per_atom": 87, "magnetic_order": "none"}, "notes_on_the_results": {"notes": ["The free electrons' plasma energy is 3.11 eV (2.7 along a, 3.5 along b and 3.1 along c). The plasmon is given for light polarised along b, where the crystal conducts best. With the transitions between bands, the lowest plasmon lies at 1.08 eV, where that polarisation's ε₁ rises through zero and ε₂, with the free electrons' part, is 2.0. By axis, the lowest plasmons are: 0.94 eV along a, 1.08 eV along b and none under 8 eV (a zero at 1.02 eV is too damped) along c.", "Up to 8 eV, the mean ε₂ of the transitions between bands has a local peak of 16 at 3.8 eV. For light polarised along b, the ε₂ of the transitions between bands is already over 1 at 0.3 eV, the lowest energy that is looked at, so no onset is given. It is over 1 at the plasmon, so no clear window, in which it would stay under 1, opens there.", "Between 0.5 and 5 eV, a small sphere of it in water absorbs with its most prominent peak at 0.93 eV, where its cross-section for each volume is 25 μm² per μm³ and ε is −4.0 + 2.8i for the polarisation that absorbs most. By 5 eV that cross-section has risen further, to 55. The sphere's plasmon needs ε₁ near −3.5 and a small ε₂.", "From 4.80 eV to 4.98 eV, ε₁ is negative for one polarisation and positive for another, and that is the widest of several such stretches. But to count as hyperbolic it has to be larger in size than ε₂ in both, and no such range is 0.05 eV wide. Within that stretch it comes nearest at 4.88 eV, where ε is 0.29 + 9.3i along a, −1.4 + 7.9i along b and −0.98 + 7.5i along c.", "The remaining notes are on the crystal's structure and ground state.", "The crystal lies 87 meV per atom above another structure of this formula, one built by analogy with a form of BiGa₂Se₄, in space group P4/nnc."]}, "run_times": {"this_property": ["r²SCAN+rVV10 single point with independent-particle optics (14 atoms, 144 k-points, 111 empty bands): 31 min on 16 vCPUs (AMD EPYC)."]}}